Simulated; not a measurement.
{"formula": "ZrIr", "space_group": "Pm-3m", "property": "relaxed structure and ground state", "method": {"name": "MS2", "program": "VASP 6.6.1", "in_general": "The crystal is relaxed with density functional theory in VASP, a plane-wave PAW code, using MS2, a meta-GGA functional, with spin. DFT starts from a learned potential's guess (PET-MAD or PET-OMat) where that lies near the starting structure, and from the starting structure too where the guess goes far. A few collinear magnetic orders are tried wherever a moment survives, and the relaxation keeps the starting symmetry unless such an order lowers it. All this is at 0 K, for perfectly ordered crystals, without zero-point energy, spin–orbit coupling, a Hubbard U or long-range dispersion forces. VASP gives the energies, forces and stresses, and our own optimiser moves the atoms and the cell, with the stress corrected for the finite cutoff. In our tests, runs on one structure settled in states up to 0.17 eV per atom apart, and volumes were up to 8% too small."}, "values": {"volume_Å3_per_atom": 17.59, "density_g_per_cm3": 13.38, "formation_energy_eV_per_atom": -0.757, "band_gap_eV": 0.0, "magnetic_order": "none"}, "structure": {"cell": {"a": 3.276}, "sites": [["Zr", "1a", 0, 0, 0], ["Ir", "1b", 0.5, 0.5, 0.5]], "relaxed_in": "MS2", "starting_structure": "a calculated one from the Materials Project", "before_relaxation": {"space_group": "Pm-3m", "cell": {"a": 3.317}, "sites": [["Zr", "1a", 0, 0, 0], ["Ir", "1b", 0.5, 0.5, 0.5]]}}, "notes_on_the_results": {"notes": ["Relaxed ZrIr: space group Pm-3m, 2 atoms in the primitive cell, 17.59 Å³ per atom, 13.38 g/cm³", "Neighbours: Zr has 8 Ir at 2.84 Å and 6 Zr at 3.28 Å. Ir has 8 Zr at 2.84 Å and 6 Ir at 3.28 Å.", "Formation energy: −0.757 eV per atom, from hcp Zr (space group P6_3/mmc) and fcc Ir (space group Fm-3m).", "Magnetism: no moments. No lower state came from starting with parallel or opposed spins. The first, coarse run had moments, which died in the relaxation.", "Band gap (MS2): none, so it is a metal. The density of states at the Fermi level, averaged over about 0.1 eV, is 0.89 per eV per atom."]}, "run_times": {"this_calculation": ["The learned potential PET-MAD, first guess at the structure, which DFT may not use (2 atoms): 11 s on 4 vCPUs (Intel Xeon).", "VASP, MS2 single point, 7 runs (light settings): from 22 s (2 atoms, 128 k-points, spin-polarised) to 2.9 min (4 atoms, 512 k-points, spin-polarised) on 4 vCPUs, summing to 8.1 min.", "The learned potential PET-OMat, finite-difference Hessian to precondition DFT's relaxation, 3 runs (2 atoms): 6 to 8 s each on 4 vCPUs (Intel Xeon), summing to 21 s.", "VASP, MS2 relaxation, 3 runs (2 atoms, 3 steps): from 2.0 min (1,372 k-points, spin-polarised) to 2.5 min (3,456 k-points) on 4 vCPUs (AMD EPYC), summing to 6.6 min.", "VASP, MS2 single point with band energies (2 atoms, 1,372 k-points, bands at 140 k-points): 54 s on 4 vCPUs (AMD EPYC).", "Together these used 64 vCPU-minutes."]}}